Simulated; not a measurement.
{"subject": "Diffusion of one Ru adatom on Ta(110) with In in a quarter of its top layer", "series": ["Adatoms on Ta(110) with In in a quarter of its top layer, in which the adatom changes", "Ru adatoms on Ta(110), with a solute in a quarter of its top layer, in which the solute changes"], "substrate": "The cell has In₄Ta₆₀ and one adatom, in 11.41 × 11.41 Å at 109°, and is 22.5 Å high. It was cut from the bcc crystal (a = 3.294 Å in r²SCAN+rVV10), with close-packed rows along x, and its lowest 32 atoms are held. The added element's arrangement is a chosen model, p(2×2), and wasn't compared with others, such as mixed, clustered or misfitted ones. The clean slab was relaxed in each semilocal method, also from one random shake, which found nothing lower by over 0.02 eV. No other reconstruction was tried, whatever the real face does.", "method": {"r²SCAN+rVV10": "Plane-wave PAW in the DFT code, with a cutoff of 450 eV (the middle of a smooth one), 3 × 3 k-points centred on Γ, Gaussian smearing of 0.15 eV extrapolated to zero, and a dipole correction. Sites and saddles were run without spin, unless a test of each found a lower magnetic state. Each site and saddle is converged to 0.03 eV/Å on DFT's own forces, and each saddle's DFT curvature along its path is negative or nearly zero, unless a doubt says otherwise. Forces had an SCF tolerance of 1e-6 eV an atom, which is looser than the default. Each energy had the default, and the program's search for lower electronic states.", "PBEsol": "Converged in the same way at its own lattice constant (-0.4%), with a cutoff of 420 eV. Its points began at r²SCAN+rVV10's, and it had no search of its own for other sites or paths.", "RPBE": "Converged in the same way at its own lattice constant (+1.4%), with a cutoff of 420 eV. r²SCAN+rVV10's points didn't give its barriers, so it had a search of its own, from those paths.", "search": "The learned potential PET-MAD-S v1.6.0, corrected to this case's 35 r²SCAN+rVV10 points, proposed the structures. From 13 unlike places it found 2 sites and traced 4 paths between sites, and 2 exchanges with one surface atom, of which DFT followed the lowest if it came within about 0.6 eV of the hops. Every energy here is DFT's, but which sites a saddle joins, and the stability of each point in other directions, rest on that corrected potential.", "left_out": "The energies have no zero-point or thermal part, and no spin–orbit coupling. The cell is neutral, and the surface has no defects but those named."}, "known_errors": ["No measurement on a strained, capped, alloyed or partly covered metal was compared. Against 87 measured barriers on flat faces, mostly of metals, r²SCAN+rVV10's median error is 26% (0.08 eV), more often too high than too low, which misses our mark of 20%. Between cases that share an adatom or a substrate and differ by over 0.1 eV, it has the right order in 169 of 186 pairs, with a mean error of 47% of the mean difference. The measurements have errors too, and those of different laboratories sometimes differ severalfold. On the 67 that all three have, the median errors are 25% in r²SCAN+rVV10, 26% in PBEsol and 19% in RPBE.", "Against 26 measured adsorption energies of metal atoms, nearly all on metals, r²SCAN+rVV10's median error is 26% (0.53 eV; always guessing the measured median gives 15%), and it binds too strongly in 21. That misses our mark of 10%.", "A harder search from other starts, begun on another potential, was made for 24 random cases of this sort. It changed none of 31 barriers by over 0.03 eV, and 2 more had a value in only one of the searches. Rearranged structures are only met by chance, and it met one over 0.1 eV below the usual search's lowest in 1 of those cases. In one its lowest site was 1.6 eV (20%) higher.", "In 15 random cases on flat metals, two more layers with a finer k-mesh and more vacuum changed barriers by a mean of 0.01 eV (2% of their mean size) and at most 0.03 eV, and adsorption energies by a mean of 0.04 eV (1% or less of their mean size) and at most 0.14 eV. In 1 case the larger cell gave no barrier. In one more the two cells' lowest sites were unlike structures, 2.8 eV apart.", "In 11 random cases on flat metals, a wider cell changed barriers by a mean of 0.01 eV (3% of their mean size) and at most 0.07 eV, and adsorption energies by a mean of 0.04 eV (1% of their mean size) and at most 0.11 eV. In one more the two cells' lowest sites were unlike structures, 1.1 eV apart."], "meanings": "An adsorption energy is from the clean slab and the free atom, and is negative where the atom binds. A barrier for hopping is the highest saddle on the lowest route that was found from the adatom's lowest site to a copy of it, less that site's energy. A structure counts as rearranged, and not as a site, if an atom of the slab has left its place, or if the adatom lies over 2 Å below where it would touch the slab from above (by covalent radii). In an exchange the adatom takes a surface atom's place, and that atom becomes the adatom. Its barrier also counts from the lowest site.", "energies_eV": {"barrier for hopping, in the easiest direction": {"r²SCAN+rVV10": 1.892, "PBEsol": 1.861, "RPBE": 1.678}, "barrier for exchange with a surface atom": {"r²SCAN+rVV10": 1.553, "PBEsol": 1.475}, "adsorption energy": {"r²SCAN+rVV10": -6.403, "PBEsol": -7.333, "RPBE": -5.98}, "energy after an exchange, from the adatom's lowest site": {"r²SCAN+rVV10": -1.203}}, "not_found": ["RPBE has no barrier for exchange with a surface atom, as it didn't converge on a saddle at the top of the path."], "agreement_between_methods": ["The barrier for hopping spans 0.214 eV among these 3 methods, or 12% of their mean size.", "The adsorption energy spans 1.353 eV among these 3 methods, or 21% of their mean size.", "Of the easiest hop and exchange, exchange is lower in r²SCAN+rVV10 and PBEsol.", "They agree on the sign of each energy that more than one of them gives."], "rates_per_second": {"about": "At 25, 100, 250 and 400 °C, for crossing one copy of that saddle from the site that its barrier counts from, by transition-state theory with no tunnelling or recrossing. Every method takes r²SCAN+rVV10's prefactors, which treat the adatom alone, on a held slab, as a quantum harmonic oscillator. The prefactors haven't been checked against measurements, and an error of 0.1 eV in a barrier changes a rate 49-fold at 25 °C and 5.6-fold at 400 °C.", "hopping, in the easiest direction": {"prefactor": "2.9e12, 2.9e12, 2.9e12, 2.9e12 (from vibrations of 3.3, 3.8 and 6.7 THz at the site, and 4.4 and 6.7 THz across the saddle)", "r²SCAN+rVV10": "3.0e-20, 8.0e-14, 1.7e-6, 2.0e-2", "PBEsol": "1.0e-19, 2.1e-13, 3.4e-6, 3.3e-2", "RPBE": "1.2e-16, 6.2e-11, 2.0e-4, 7.8e-1", "fastest_over_slowest": "4.1e3, 7.8e2, 1.2e2, 40"}, "exchange with a surface atom": {"prefactor": "2.9e12, 2.9e12, 2.9e12, 2.9e12 (assumed to be that for hopping in the easiest direction, so these rates may be tenfold off or more)", "r²SCAN+rVV10": "1.6e-14, 3.0e-9, 3.1e-3, 6.7e0", "PBEsol": "3.3e-13, 3.4e-8, 1.8e-2, 2.6e1", "fastest_over_slowest": "21, 11, 5.6, 3.8"}}, "routes_in_r²SCAN+rVV10": {"barrier for hopping, in the easiest direction": "Routes of this height span the whole plane. On the corrected potential one of them has 2 moves, of 2.3 and 3.4 Å, and advances by (-1.9, 5.4) Å.", "barrier for exchange with a surface atom": "On the corrected potential the In atom that is pushed out ends 3.2 Å from where the adatom was."}, "sites_and_saddles_in_r²SCAN+rVV10": {"lowest site": {"place": "0.3 Å from a threefold site", "nearest_neighbours_A": "2 Ta at 2.45, 1 Ta at 2.50", "height_over_the_clean_slab's_outermost_atom_A": 1.2, "most_displaced_atom_of_the_slab": "In, by 0.18 Å", "adatom's_Bader_charge_e": -0.93, "adatom's_Hirshfeld_moment_muB": 0.0, "change_in_the_work_function_eV": -0.14, "atoms_around_the_adatom_A": "Ru 0.00 0.00 0.00; Ta 1.30 1.13 -1.74; Ta -0.63 -1.60 -1.74; Ta -1.61 1.14 -1.53; In 2.23 -1.58 -1.04; Ta 0.36 -0.25 -3.98; In 0.36 3.86 -1.23; In -3.52 -1.63 -1.23"}, "saddle of the hop": {"energy_over_the_lowest_site_eV": 1.892, "place": "0.4 Å from a short bridge", "nearest_neighbours_A": "1 Ta at 2.25", "height_over_the_clean_slab's_outermost_atom_A": 1.39, "most_displaced_atom_of_the_slab": "In, by 0.36 Å", "adatom's_Bader_charge_e": -0.71, "adatom's_Hirshfeld_moment_muB": 0.0, "change_in_the_work_function_eV": -0.21, "adatom's_rough_share_of_the_motion_along_the_path": 0.86, "atoms_around_the_adatom_A": "Ru 0.00 0.00 0.00; Ta -1.07 0.13 -1.97; In 2.08 -0.05 -1.50; Ta -0.03 -2.46 -1.69; Ta 0.86 2.53 -1.81; Ta -2.01 2.81 -1.76; In -3.86 0.13 -1.35"}, "saddle of the exchange": {"energy_over_the_lowest_site_eV": 1.553, "nearest_neighbours_A": "1 Ta at 2.34, 1 Ta at 2.36, 1 In at 2.59, 1 Ta at 2.60", "height_over_the_clean_slab's_outermost_atom_A": 0.31, "most_displaced_atom_of_the_slab": "In, by 1.14 Å, with its neighbours 1 Ru at 2.59, 1 Ta at 2.75, 1 Ta at 3.00, 1 Ta at 3.17 Å", "adatom's_Bader_charge_e": -1.12, "adatom's_Hirshfeld_moment_muB": 0.0, "change_in_the_work_function_eV": 0.04, "adatom's_rough_share_of_the_motion_along_the_path": 0.79, "atoms_around_the_adatom_A": "Ru 0.00 0.00 0.00; Ta -1.50 -1.56 -0.89; Ta 0.86 2.03 -0.85; In 2.33 -0.96 0.61; Ta -2.09 1.41 -0.64; Ta -0.25 0.20 -2.91; Ta 2.61 0.16 -2.88; Ta 0.71 -2.51 -2.90; Ta 3.68 1.61 -0.66; Ta -0.27 -4.07 -0.68"}, "end of the exchange": {"energy_over_the_lowest_site_eV": -1.203, "nearest_neighbours_A": "3 Ta at 2.67, 3 Ta at 2.69, 1 In at 2.76, 2 Ta at 3.19", "height_over_the_clean_slab's_outermost_atom_A": -0.58, "most_displaced_atom_of_the_slab": "In, by 2.29 Å, with its neighbours 1 Ru at 2.76, 1 Ta at 2.88, 2 Ta at 3.09 Å", "place": "in the place of the atom that it pushed out", "adatom's_Bader_charge_e": -1.46, "adatom's_Hirshfeld_moment_muB": 0.0, "change_in_the_work_function_eV": -0.09, "atoms_around_the_adatom_A": "Ru 0.00 0.00 0.00; Ta -2.66 -0.05 0.09; Ta 0.84 -2.53 0.09; Ta -0.95 -1.34 -2.11; Ta 0.96 1.36 -2.11; Ta -0.85 2.55 0.10; Ta 2.69 0.04 0.10; In 0.88 1.23 2.30; Ta 1.93 -1.35 -2.15; Ta -1.92 1.37 -2.15; Ta -1.97 -2.78 0.16; Ta 1.98 2.80 0.15"}, "other site 1": {"energy_over_the_lowest_site_eV": 0.423, "place": "0.3 Å from a long bridge (the lattice's own site)", "nearest_neighbours_A": "1 Ta at 2.37, 2 Ta at 2.56", "height_over_the_clean_slab's_outermost_atom_A": 1.01, "most_displaced_atom_of_the_slab": "In, by 0.46 Å", "adatom's_Bader_charge_e": -0.95, "adatom's_Hirshfeld_moment_muB": 0.0, "change_in_the_work_function_eV": -0.15, "atoms_around_the_adatom_A": "Ru 0.00 0.00 0.00; Ta 1.04 1.47 -1.53; Ta -1.87 1.01 -1.43; Ta 1.58 -1.42 -1.43; In -1.36 -1.93 -1.10; Ta -0.14 -0.20 -3.66"}}, "in_the_other_searches": {"RPBE": {"lowest site": {"place": "0.3 Å from a threefold site", "nearest_neighbours_A": "2 Ta at 2.49, 1 Ta at 2.53", "size_of_the_adatom's_moment_muB": 0.0}, "saddle of the easiest hop": {"nearest_neighbours_A": "1 Ta at 2.31", "size_of_the_adatom's_moment_muB": 0.0}}}, "clean_surface": {"work_function_eV": {"r²SCAN+rVV10": 4.57, "PBEsol": 4.52, "RPBE": 4.28}, "top_layer's_d_band_centre_from_the_Fermi_level_eV": {"r²SCAN+rVV10": {"Ta": 1.18}}}, "free_atom": {"moment_muB": {"r²SCAN+rVV10": 4.0, "PBEsol": 4.0, "RPBE": 4.0}}, "run_times": ["r²SCAN+rVV10 relaxation of a bulk metal in the DFT code (1 atoms): 12 s on 8 vCPUs (AMD EPYC).", "r²SCAN+rVV10 relaxation of a clean slab (64 atoms): 831 s on 16 vCPUs (AMD EPYC).", "search for sites and paths on the learned potential PET-MAD-S v1.6.0 (65 atoms): 316 s on 8 vCPUs (AMD EPYC).", "r²SCAN+rVV10 single points that steer the search in the DFT code, 5 runs (65 atoms): 451 to 884 s each on 16 vCPUs (AMD EPYC, Intel Xeon).", "search for sites and paths on the learned potential PET-MAD-S v1.6.0, corrected to the DFT points so far, 7 runs (65 atoms): 173 to 657 s each on 8 vCPUs (AMD EPYC, Intel Xeon).", "r²SCAN+rVV10 points that settle a minimum, and its search for lower states, in the DFT code, 3 runs (65 atoms): 1,292 to 2,948 s each on 16 vCPUs (AMD EPYC, Intel Xeon).", "r²SCAN+rVV10 points that settle a saddle, and its search for lower states, in the DFT code, 3 runs (65 atoms): 1,347 to 2,437 s each on 16 vCPUs (AMD EPYC, Intel Xeon).", "r²SCAN+rVV10 single point of a clean slab, with the search for lower states, in the DFT code (64 atoms): 963 s on 16 vCPUs (AMD EPYC).", "r²SCAN+rVV10 states of a free atom in the DFT code (1 atoms): 40 s on 8 vCPUs (AMD EPYC).", "r²SCAN+rVV10 single points for the adatom's vibrations in the DFT code, 2 runs (65 atoms): 427 to 618 s each on 16 vCPUs (AMD EPYC, Intel Xeon).", "PBEsol relaxation of a bulk metal in the DFT code (1 atoms): 8 s on 8 vCPUs (AMD EPYC).", "PBEsol relaxation of a clean slab, 2 runs (64 atoms): 64 to 1,474 s each on 16 vCPUs (Intel Xeon).", "PBEsol single point of a clean slab, with the search for lower states, in the DFT code (64 atoms): 569 s on 16 vCPUs (Intel Xeon).", "PBEsol states of a free atom in the DFT code (1 atoms): 14 s on 8 vCPUs (AMD EPYC).", "PBEsol points that settle a minimum, and its search for lower states, in the DFT code (65 atoms): 380 s on 16 vCPUs (AMD EPYC).", "PBEsol points that settle a saddle, and its search for lower states, in the DFT code, 2 runs (65 atoms): 479 to 1,890 s each on 16 vCPUs (AMD EPYC, Intel Xeon).", "RPBE relaxation of a bulk metal in the DFT code (1 atoms): 9 s on 8 vCPUs (AMD EPYC).", "RPBE relaxation of a clean slab, 2 runs (64 atoms): 52 to 456 s each on 16 vCPUs (AMD EPYC).", "RPBE single point of a clean slab, with the search for lower states, in the DFT code (64 atoms): 601 s on 16 vCPUs (Intel Xeon).", "RPBE states of a free atom in the DFT code (1 atoms): 16 s on 8 vCPUs (AMD EPYC).", "RPBE points that settle a minimum, and its search for lower states, in the DFT code, 3 runs (65 atoms): 437 to 963 s each on 16 vCPUs (AMD EPYC, Intel Xeon).", "RPBE points that settle a saddle, and its search for lower states, in the DFT code, 5 runs (65 atoms): 288 to 1,173 s each on 16 vCPUs (AMD EPYC, AMD EPYC 9755, Intel Xeon).", "RPBE single points that steer the search in the DFT code, 3 runs (65 atoms): 169 to 388 s each on 16 vCPUs (AMD EPYC, Intel Xeon)."]}